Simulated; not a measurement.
{"formula": "WCr7", "space_group": "R-3m", "property": "magnetic ground state among collinear orders", "method": {"name": "r²SCAN", "program": "dft", "known_error": "On metals of V to Ni other than oxides and halides in our tests, it told rightly whether a magnet has a net moment or is an antiferromagnet in 82 of 96, made strong magnets' net moments 14% too large on average, and gave moments to 13 of 22 that have no magnetic order. Its competing phases and elements may have used any of our builds. Put on one zero, their energies agreed within 0.13 meV per atom in nine of ten, but about one magnetic run in fifty ended in another state."}, "notes": ["The moments are spins alone, and a site's is that within a sphere whose radius is about 0.4 of its atom's shortest bond.", "A label such as Cr1 counts that element's sites, in the structure's order.", "The values with spin–orbit coupling rest on a further run, with no atom moved and the spins started along c. All the others leave it out.", "r²SCAN puts the magnetic metals Cr, Fe and Co too low in energy beside many of their compounds, so one that has been made can seem unstable, most of all where that element is among its competing phases.", "Plain r²SCAN's moments in the antiferromagnetic metals that we tested were about right where the measured ones are large, but 1 to 2 μB too high where those are about 2 μB or less. Plain r²SCAN also gives moments, small or large, to many metals that have no magnetic order.", "The magnetic orders were compared without spin–orbit coupling, which is strong on W, and can change which is lowest."], "caution": "Some of these results are doubtful; see the notes after them.", "values": {"magnetic_order": "antiferromagnetic", "kind_of_order_is_decided_in_this_method": true, "net_moment_μB_per_formula_unit": 0.0, "site_moments_μB": {"W": [0.8, -0.8], "Cr1": [2.33, -2.33], "Cr2": [2.33, -2.33], "Cr3": [2.42, -2.42]}, "with_spin_orbit": {"sizes_of_spin_moments_μB": {"W": 0.78, "Cr": 2.36}}, "without_it_on_the_same_k_points": {"sizes_of_spin_moments_μB": {"W": 0.79, "Cr": 2.37}}, "list_of_orders": [{"order": "the ground state's order (spins opposed in all of the Cr1–Cr1 pairs at 2.55 Å)", "energy_meV_per_magnetic_atom": -357}, {"order": "no moments", "energy_meV_per_magnetic_atom": 0}]}, "structure": {"cell": {"a": 8.434, "c": 10.347}, "sites": [["W", "6c", 0, 0, 0.1263], ["Cr", "6c", 0, 0, 0.3766], ["Cr", "18h", 0.166, 0.834, 0.458], ["Cr", "18h", 0.166, 0.834, 0.7078]], "relaxed_in": "r²SCAN", "starting_structure": "a calculated one from the Alexandria database"}, "ground_state": {"method": "r²SCAN", "program": "dft", "energy_above_hull_meV_per_atom": 76}, "notes_on_the_results": {"notes": ["By their coarse meshes of k-points, the list's energies can be several meV off.", "Spins are opposed in all of the Cr1–Cr1 pairs at 2.55 Å and in all of the Cr1–Cr2 pairs at 2.57 Å. The spins form alternating (101) layers, 1.5 Å apart.", "This is the lowest state found from 95 collinear starts. The list's distances and energies, per Cr, are from rougher runs with fewer k-points, on one structure close to the final one. With the two compared states relaxed and with the full k-points, this state lies 235 meV per Cr below the state without moments."]}}